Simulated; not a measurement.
{"formula": "Y2MoO6", "space_group": "I4_1/acd", "property": "phonon spectrum", "method": {"name": "harmonic phonons by finite displacements in r²SCAN", "program": "The DFT code for the forces and phonopy 4.13 for the interpolation, with our own scripts for the force constants and sums", "known_error": "In our tests of r²SCAN on insulators without moments, the highest optical frequency at Γ, without any longitudinal shift, was typically 1.3% from the measured one (91 crystals) and the entropy at 298 K 1.2% (62), with nine in ten within about 6 and 4%, but one soft polar mode was 30% too low."}, "notes": ["The force constants are from frozen waves at 4 distinct wavevectors, on a superlattice that is at least 10 Å across.", "The LO–TO splitting is from Born charges and ε∞ found by perturbation theory with r²SCAN.", "The sums over the modes are given whether or not the crystal survives to each temperature, and leave out anharmonicity and thermal expansion.", "An instability between the calculated wavevectors could be missed, as could a weak one to a uniform strain.", "The Debye temperature is that of a Debye spectrum with the same mean frequency, and can lie far from the usual one, which rests on the sound waves.", "The dispersion's lines are in the reciprocal axes of the conventional cell, and run from Γ up to the wave that doubles the primitive cell. A point with * is interpolated, which is least sure for the lowest branches, and can make a real mode imaginary. At ζ = 0 the longitudinal modes have their shift for that direction. Only the lowest and the highest modes are listed, and … stands for the rest.", "Wavevectors q are in the reciprocal axes of the conventional cell.", "The remaining notes are on the crystal's structure and ground state.", "The gap in r²SCAN is typically 20 to 30% too narrow, by our tests."], "caution": "The crystal's structure or ground state is in some doubt; see the notes after the results.", "values": {"has_imaginary_modes": false, "highest_frequency_cm-1": 916, "optical_frequencies_at_gamma_cm-1": [30, 30, 51, 51, 61, 61, 73, 73, 89, 89, 112, 112, 114, 114, 115, 116, 139, 143, 158, 158, 161, 161, 163, 163, 170, 170, 172, 176, 177, 177, 178, 192, 206, 235, 236, 236, 236, 237, 237, 260, 260, 263, 263, 265, 268, 283, 300, 303, 309, 310, 312, 314, 320, 322, 322, 328, 331, 349, 349, 349, 349, 352, 352, 355, 363, 363, 380, 384, 384, 407, 407, 414, 414, 424, 424, 450, 451, 463, 465, 491, 530, 530, 532, 532, 594, 611, 612, 614, 615, 737, 738, 751, 751, 751, 751, 795, 795, 795, 795, 851, 851, 856, 879, 879, 916], "frequencies_at_zone_boundary_cm-1": {"q = (0, 0, 1)": [21, 21, 23, 23, 50, 50, 59, 59, 74, 74, 82, 82, 83, 83, 96, 96, 115, 115, 133, 133, 151, 151, 161, 161, 165, 165, 170, 170, 176, 176, 177, 177, 192, 192, 199, 199, 235, 235, 236, 236, 238, 238, 260, 260, 264, 264, 267, 267, 299, 299, 311, 311, 311, 311, 316, 316, 322, 322, 324, 324, 346, 346, 349, 349, 353, 353, 365, 365, 370, 370, 387, 387, 407, 407, 409, 409, 426, 426, 451, 451, 464, 464, 530, 530, 532, 532, 594, 594, 611, 611, 615, 615, 737, 737, 751, 751, 751, 751, 795, 795, 796, 796, 851, 851, 879, 879, 916, 916], "q = (1/2, 1/2, 0)": [52, 52, 55, 55, 92, 92, 97, 97, 112, 112, 112, 112, 135, 135, 136, 136, 137, 137, 138, 138, 138, 138, 143, 143, 150, 150, 152, 152, 169, 169, 170, 170, 230, 230, 230, 230, 240, 240, 240, 240, 245, 245, 245, 245, 270, 270, 270, 270, 320, 320, 320, 320, 329, 329, 329, 329, 331, 331, 334, 334, 372, 372, 382, 382, 392, 392, 403, 403, 418, 418, 421, 421, 455, 455, 455, 455, 460, 460, 461, 461, 464, 464, 465, 465, 536, 536, 536, 536, 539, 539, 539, 539, 770, 770, 771, 771, 772, 772, 774, 774, 815, 815, 815, 815, 874, 874, 874, 874], "q = (1/2, 0, 1/2)": [64, 64, 77, 77, 87, 87, 94, 94, 106, 106, 106, 106, 110, 110, 127, 127, 142, 142, 152, 152, 159, 159, 160, 160, 178, 178, 180, 180, 212, 212, 214, 214, 224, 224, 230, 230, 231, 231, 231, 231, 238, 238, 241, 241, 245, 245, 252, 252, 270, 270, 276, 276, 294, 294, 297, 297, 326, 326, 336, 336, 353, 353, 359, 359, 362, 362, 374, 374, 412, 412, 431, 431, 439, 439, 441, 441, 444, 444, 450, 450, 458, 458, 474, 474, 550, 550, 562, 562, 573, 573, 576, 576, 767, 767, 767, 767, 799, 799, 803, 803, 812, 812, 817, 817, 873, 873, 874, 874]}, "dispersion_cm-1": {"(ζ, 0, 0)": {"ζ = 0": [0, 0, 0, 30, 31, 51, 51, 61, 61, 73, 73, 89, 103, 112, 112, 114, 115, 116, 120, 139, 143, "…", 851, 856, 879, 879, 916], "ζ = 1/2*": [61, 69, 72, 80, 85, 88, 93, 96, 104, 106, 106, 106, 108, 118, 118, 133, "…", 818, 873, 873, 874, 874], "ζ = 1": [21, 21, 23, 23, 50, 50, 59, 59, 74, 74, 82, 82, 83, 83, 96, 96, 115, 115, 133, 133, 151, 151, 161, 161, 165, 165, "…", 795, 795, 796, 796, 851, 851, 879, 879, 916, 916]}, "(ζ, ζ, 0)": {"ζ = 0": [0, 0, 0, 30, 31, 51, 51, 61, 61, 73, 73, 89, 103, 112, 112, 114, 115, 116, 120, 139, 143, "…", 851, 856, 879, 879, 916], "ζ = 1/4*": [57, 58, 61, 66, 69, 81, 81, 98, 102, 106, 106, 111, 115, 116, 128, "…", 846, 867, 871, 877, 881], "ζ = 1/2": [52, 52, 55, 55, 92, 92, 97, 97, 112, 112, 112, 112, 135, 135, 136, 136, 137, 137, 138, 138, 138, 138, 143, 143, 150, 150, 152, 152, 169, 169, "…", 771, 771, 772, 772, 774, 774, 815, 815, 815, 815, 874, 874, 874, 874]}, "(0, 0, ζ)": {"ζ = 0": [0, 0, 0, 30, 30, 51, 51, 61, 61, 73, 73, 89, 89, 112, 112, 114, 114, 115, 116, 139, 143, 158, 158, 161, 161, 163, 163, "…", 851, 879, 879, 916, 916], "ζ = 1/2*": [12, 12, 28, 28, 37, 51, 51, 59, 59, 77, 77, 87, 87, 101, 101, 108, 115, 116, 126, 126, 155, 155, 161, 161, 164, 164, "…", 851, 879, 879, 916, 916], "ζ = 1": [21, 21, 23, 23, 50, 50, 59, 59, 74, 74, 82, 82, 83, 83, 96, 96, 115, 115, 133, 133, 151, 151, 161, 161, 165, 165, 170, 170, 176, 176, "…", 795, 795, 796, 796, 851, 851, 879, 879, 916, 916]}}, "density_of_states": {"bin_width_cm-1": 50, "percent_of_modes": [1, 8, 10, 11, 10, 8, 8, 9, 7, 6, 4, 4, 1, 0, 0, 6, 4, 4, 0]}, "mean_frequency_cm-1": 362, "mean_frequency_by_element_cm-1": {"Y": 186, "Mo": 273, "O": 436}, "debye_temperature_of_the_mean_frequency_K": 695, "widest_gap_cm-1": 122, "branch_groups": [{"branches": 92, "range_cm-1": [0, 615], "kinetic_energy_percent": {"O": 63, "Y": 26, "Mo": 11}}, {"branches": 16, "range_cm-1": [737, 916], "kinetic_energy_percent": {"O": 85, "Mo": 15}}], "zero_point_energy_meV_per_atom": 67.4, "vibrational_free_energy_meV_per_atom": {"50 K": 67, "100 K": 65, "200 K": 56, "298 K": 38, "600 K": -51, "1000 K": -223}, "vibrational_entropy_J_per_K_mol_atoms": {"50 K": 1.5, "100 K": 5.3, "200 K": 13.5, "298 K": 20.3, "600 K": 35.2, "1000 K": 47.3}, "isochoric_heat_capacity_J_per_K_mol_atoms": {"50 K": 3.2, "100 K": 8.3, "200 K": 15.3, "298 K": 19.0, "600 K": 23.0, "1000 K": 24.2}, "isochoric_specific_heat_at_298_K_J_per_g_K": 0.462, "mean_on_site_force_constant_N_per_m": {"Y": 221, "Mo": 844, "O": 225}, "rms_displacement_along_one_axis_at_298_K_Å": {"Y": 0.069, "Mo": 0.088, "O": 0.097}, "rms_displacement_along_one_axis_at_0_K_Å": {"Y": 0.035, "Mo": 0.038, "O": 0.059}, "rms_displacement_by_axis_at_298_K_Å": {"Y": {"c": 0.071, "perpendicular to c": 0.069}, "Mo": {"c": 0.061, "perpendicular to c": 0.099}, "O": {"c": 0.095, "perpendicular to c": 0.098}}}, "structure": {"origin_choice": 2, "cell": {"a": 5.474, "c": 30.93}, "sites": [["Y", "16d", 0, 0.25, 0.0366], ["Mo", "8a", 0, 0.25, 0.375], ["O", "16e", 0.2424, 0, 0.25], ["O", "32g", 0.1738, 0.0716, 0.8377]], "relaxed_in": "r²SCAN", "starting_structure": "a guess, made by putting other elements into another crystal's structure, and relaxing or resizing it with learned potentials"}, "ground_state": {"method": "r²SCAN", "program": "dft", "energy_above_hull_meV_per_atom": 18, "magnetic_order": "none"}, "notes_on_the_results": {"notes": ["The optical frequencies at Γ are without the shift of the longitudinal modes, which takes none above the highest.", "The zone's boundary is listed only where a wave doubles the cell. The softest mode there has 44% of its kinetic energy on Y, 31% on Mo and 25% on O, and moves the atoms mostly perpendicular to c.", "The remaining notes are on the crystal's structure and ground state.", "The crystal lies 18 meV per atom above another structure of this formula, a measured one (COD 1533443) in space group C2/c."]}, "run_times": {"this_property": ["r²SCAN single point (36 atoms, 72 k-points): 40 s on 4 vCPUs (AMD EPYC).", "r²SCAN single point, 66 runs: from 27 s (36 atoms, 72 k-points) to 1.8 min (72 atoms, 36 k-points) on 16 vCPUs (AMD EPYC), summing to 66 min.", "r²SCAN DFPT permittivity and Born charges with their ground state (36 atoms, 49 k-points, further k-points of its own for the field's response): 32 s on 16 vCPUs (AMD EPYC).", "phonopy, phonon spectrum and thermal properties from given force constants (36 atoms): 9 s on 4 vCPUs (AMD EPYC).", "phonopy, phonon density of states from given force constants (36 atoms): 5 s on 4 vCPUs (AMD EPYC).", "phonopy, phonon dispersion from given force constants (36 atoms): 2 s on 4 vCPUs (AMD EPYC).", "Together these used 18 vCPU-hours."]}}